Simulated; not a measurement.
{"formula": "MgTi2O5", "space_group": "Cmcm", "property": "band gap's change with temperature", "method": {"name": "the non-adiabatic theory of Allen, Heine and Cardona, with r²SCAN's electrons and harmonic phonons from displaced atoms in a supercell, and a learned potential's thermal expansion", "program": "VASP 6.6.1, with our DFT code for the Born charges, the electronic permittivity and the expansion's effect on the gap; UPET 0.3.1 for the learned potentials; phonopy 4.13.0 to test the phonons; and our own scripts for the force constants, the longest polar waves, Fröhlich's estimate and the expansion", "known_error": "In our tests on tetrahedral group IV, III–V and II–VI semiconductors, 12 slopes near 300 K were typically 12% off measurement, mostly too gentle, and 15 zero-point shifts 40% off (most against the values in Miglio et al., arXiv:2011.12765), mostly too large in size, but other crystals may err far more: in LiH the method missed nearly all of the gap's measured fall from 0 to 300 K."}, "notes": ["Each shift, and each change of the cell, is from the static crystal, whose atoms are at rest. A band edge's shift is positive upward in energy. The edges' wave vectors are the ground state's, and a real or warm crystal may order its valleys otherwise. Excitons, spin–orbit coupling and the phonons' anharmonicity are left out.", "The thermal expansion is by the quasi-harmonic approximation to first order, in the learned potential PET-OMAD, on a structure that the potential relaxed and DFT didn't. Its strains are put on the cell that is given, and DFT gives their effect on the gap.", "Such potentials' expansions are typically 10 to 20% off measurement, and sometimes far more, and they often err on which axis expands more.", "The phonons were calculated in one supercell, of 80 atoms and with one wave vector for its electrons, and interpolated to a mesh of 20×20×8, with a correction for longer polar waves.", "A broadening of the levels by 20 meV leaves the polar phonons' part of the slope unsure by about 20%, and usually too steep.", "Fröhlich's binding, αħω, is what the field of the polar phonons alone would give a carrier at its band edge, and is only for comparison. Its mass is the square of the mean of √m over directions and over the edge's bands, a polar phonon's energy from the edge.", "A band edge's k is in the reciprocal vectors of the cell that is given.", "The gap at 300 K is the ground state's gap plus the shift, so it has that gap's error.", "The remaining notes are on the crystal's structure and ground state.", "In a wide-gap oxide of Ti, V, Nb, Ta, Mo or W, the gap in r²SCAN is typically 0 to 15% below the measured edge of absorption, by our tests."], "values": {"slope_at_300_K_meV_per_K": -0.4, "zero_point_shift_meV": -545, "shift_at_300_K_meV": -592, "change_from_0_to_300_K_meV": -47, "band_gap_at_300_K_in_r²SCAN_eV": 2.67, "by_vibrations_at_a_fixed_lattice": {"slope_at_300_K_meV_per_K": -0.37, "zero_point_shift_meV": -529, "shift_at_300_K_meV": -572}, "by_thermal_expansion": {"slope_at_300_K_meV_per_K": -0.03, "zero_point_shift_meV": -16, "shift_at_300_K_meV": -19}, "valence_edge_at_a_fixed_lattice": {"at": "Γ", "slope_at_300_K_meV_per_K": 0.28, "zero_point_shift_meV": 276, "shift_at_300_K_meV": 315}, "conduction_edge_at_a_fixed_lattice": {"at": "the zone-boundary point k = (0, 1, 0)", "slope_at_300_K_meV_per_K": -0.08, "zero_point_shift_meV": -253, "shift_at_300_K_meV": -257}, "frohlich_coupling": {"hole": 2.7, "electron": 3.4}, "frohlich_binding_meV": {"hole": 248, "electron": 299}, "frohlich_mass_m_e": {"hole": 1.8, "electron": 2.6}, "mean_electronic_permittivity": 4.7, "mean_static_permittivity": 21.7, "mean_polar_phonon_meV": 89, "mean_phonon_meV": 50, "rms_displacement_along_one_axis_pm": {"O": {"0 K": 5.5, "300 K": 7.8}, "Mg": {"0 K": 4.9, "300 K": 7.1}, "Ti": {"0 K": 3.8, "300 K": 6.3}}, "volume_change_in_a_learned_potential_percent": {"0 K": 0.87, "300 K": 1.2}, "axes_change_at_300_K_in_a_learned_potential_percent": {"a": 0.25, "b": 0.44, "c": 0.51}}, "measured": ["Measured: band gap 3.4 eV (pseudobrookite).", "Measured: static permittivity 16 (pseudobrookite type, ceramic, 293 K, at 1 MHz).", "Measured: static permittivity 17.4 (powder, microwave dielectric measurement)."], "structure": {"cell": {"a": 3.729, "b": 9.725, "c": 10.015}, "sites": [["Mg", "4c", 0, 0.196, 0.25], ["Ti", "8f", 0, 0.1328, 0.5672], ["O", "4c", 0, 0.7832, 0.25], ["O", "8f", 0, 0.0465, 0.113], ["O", "8f", 0, 0.3137, 0.0623]], "relaxed_in": "r²SCAN", "starting_structure": "a calculated one from the Materials Project"}, "ground_state": {"method": "r²SCAN", "program": "our DFT code", "energy_above_hull_meV_per_atom": 0, "band_gap_eV": 3.26, "magnetic_order": "none"}, "notes_on_the_results": {"notes": ["A second learned potential, PET-MAD, gives its own expansion, likewise of a structure that it relaxed, which moves the gap by −19 meV at 0 K and −25 meV at 300 K, with a slope of −0.043 meV/K.", "Halving that mesh moves the shifts at 0 and 300 K by 8 and 9 meV, and the slope by 0.02 meV/K.", "In VASP's runs for the vibrations, the gap between the wave vectors of the ground state's edges is 3.27 eV before any shift."]}, "run_times": {"this_property": ["Our DFT code, r²SCAN single point, 8 runs (16 atoms): from 9 s (48 k-points) to 18 s (240 k-points) on 4 vCPUs (AMD EPYC), summing to 2.0 min.", "Our DFT code, r²SCAN DFPT permittivity and Born charges with their ground state (16 atoms, 48 k-points, further k-points of its own for the field's response): 10 s on 16 vCPUs (AMD EPYC).", "The learned potential PET-OMAD, relaxation, and quasi-harmonic phonons in supercells (16-atom unit cell): 4.1 min on 4 vCPUs (AMD EPYC).", "Our DFT code, r²SCAN single point with band energies, 10 runs (16 atoms, 48 k-points): from 8 s (bands at 12 k-points) to 12 s (bands at 44 k-points) on 4 vCPUs (AMD EPYC), summing to 1.8 min.", "The learned potential PET-MAD, relaxation, and quasi-harmonic phonons in supercells (16-atom unit cell): 4.5 min on 4 vCPUs (AMD EPYC)."]}}